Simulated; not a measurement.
{"formula": "NdNi5Sn", "space_group": "P6_3/mmc", "property": "Bader charges", "method": {"name": "r²SCAN, with Bader's analysis of the density", "program": "our DFT code", "known_error": "In our tests on ten compounds of lanthanides with 4f in the core, our DFT code's charge on the lanthanide was 0.03 to 0.08 e higher than VASP's, and no other element's differed by more."}, "notes": ["Sites are numbered by element in the order of the structure's list, and are given only where an element's atoms differ by 0.05 e or more.", "A Bader charge is not an oxidation state: in a salt it's usually smaller, and in an alloy it also counts how the atoms share the space.", "Our own script averages the atoms' charges, and gives any maximum of the density on a bond between two like atoms of a non-metal or metalloid to those atoms.", "Electrons between the atoms, as in an electride, count as an atom's unless the density has a maximum there.", "The values leave out spin–orbit coupling.", "The remaining notes are on the crystal's structure and ground state.", "Nd is calculated as trivalent, with its 4f electrons held in the core, so their moment and levels are left out. Its PAW file is pslibrary's, regenerated with an added f projector that was set by agreement with VASP.", "The ground state's values with spin–orbit coupling are our DFT code's without it, plus the changes that VASP finds in r²SCAN, since our DFT code can't add it with our PAW files that hold 4f electrons in the core.", "r²SCAN can give a metal moments that are too large, or that the real one lacks, and can choose the wrong order."], "caution": "The crystal's structure or ground state is in some doubt; see the notes after the results.", "structure": {"cell": {"a": 4.891, "c": 19.563}, "sites": [["Nd", "2a", 0, 0, 0], ["Nd", "2c", "1/3", "2/3", 0.25], ["Ni", "2b", 0, 0, 0.25], ["Ni", "2d", "1/3", "2/3", 0.75], ["Ni", "4f", "1/3", "2/3", 0.5442], ["Ni", "12k", 0.1663, 0.3326, 0.6474], ["Sn", "4f", "1/3", "2/3", 0.0874]], "relaxed_in": "r²SCAN", "starting_structure": "a calculated one from the Materials Project"}, "values": {"mean_charges_e": {"Nd": 1.48, "Ni": -0.32, "Sn": 0.14}, "charges_of_unlike_sites_e": {"Ni1": -0.29, "Ni2": -0.26, "Ni3": -0.42, "Ni4": -0.31}, "mean_basin_volumes_Å3": {"Nd": 17.4, "Ni": 13.0, "Sn": 19.0}}, "ground_state": {"method": "r²SCAN", "program": "our DFT code", "energy_above_hull_meV_per_atom": 6, "magnetic_order_without_4f_moments": "antiferromagnetic", "kind_of_order_is_decided_in_this_method": false}, "notes_on_the_results": {"notes": ["The remaining notes are on the crystal's structure and ground state.", "The magnetic order is undecided, since the lowest states are too close to rank with confidence."]}, "run_times": {"this_property": ["Our DFT code, r²SCAN single point with Bader charges (28 atoms, 300 k-points, spin-polarised): 2.5 min on 16 vCPUs (AMD EPYC)."]}}